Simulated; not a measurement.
{"material": "amorphous Sn₆₃Zn₃₇ oxide", "family": "amorphous oxide semiconductors", "design": {"base": "Sn", "second": "Zn", "second_percent": 37, "third": null, "third_percent": 0, "fourth": null, "fourth_percent": 0}, "nominal_atomic_percent": {"O": 61.98, "Sn": 23.95, "Zn": 14.07}, "method": "One cell of this glass, which learned potentials quenched from the melt and DFT then relaxed. One cell's values scatter about the glass's. Springs kept the hot anions from pairing. So fast a quench leaves more disorder than a real glass has, and the composition may really crystallise or unmix. VASP then calculated the cells in r²SCAN+rVV10 at one k-point, without spin. A cell counts as relaxed if no force is over 0.15 eV/Å. A learned potential proposes how the ions follow a strain or a field, and directions in which it slides are pinned. That can leave one cell's modulus a fifth too high. The moduli are Voigt's averages, an upper bound. Neighbours are counted within 1.32 times the cation's usual distance to its three nearest anions, and their means are over the cations. The mean bond length averages each kind of bond's median. The formation energy is from the elements' crystals and molecules, whose runs had their own cutoff and k-meshes, with no correction. The electrons' responses are plain r²SCAN's. ε∞ is from our DFT code, by perturbation theory on a 3×3×3 mesh, with the cells as VASP had relaxed them. The ions' part of κ is VASP's, with Born charges from a finite field at one k-point. The spectrum is VASP's, of independent electrons on a 3×3×3 mesh, with the empty bands raised by HSE06's shift. Tauc's line is fitted where α is 30,000 to 200,000 per cm, and no gap is given where it ends well below the cells' lowest transitions. The index is at 633 nm, from our DFT code's ε∞, with that spectrum's dispersion.", "check_against_measurements": {"summary": "Against measurements on dense films and bulk glasses of oxides and oxynitrides, this method's mean error, and its root-mean-square error in a change, were: density 1% low and 5% (45 cases); Young's modulus 18% low and 21% (29 cases); index 1% high and 3% (34 cases); dielectric constant κ 3% low and 37% (76 cases); Tauc gap 13% low and 23% (31 cases, and 1 with no value). Over amorphous materials of all sorts, they were 1% high and 2% for 50 bond lengths, and 1% high and 13% for 53 coordination numbers. No formation energy or thermal conductivity was compared. Those cases had ε∞ from VASP's finite field at one k-point, so the index and κ with our DFT code's ε∞ haven't been compared with measurements.", "properties": {"density": {"bar": "met", "least_change_taken_as_resolved": "12%"}, "Young's modulus": {"bar": "missed, with an error in a change of 21% (23% among films), against a bar of 11% and 64% for predicting no change", "least_change_taken_as_resolved": "26%"}, "refractive index": {"bar": "missed, with an error in a change of 4.1% among films, against a bar of 3.5% and 19% for predicting no change", "least_change_taken_as_resolved": "7%"}, "dielectric constant κ": {"bar": "missed, with an error in a change of 37% (45% among films), against a bar of 15% and 90% for predicting no change", "least_change_taken_as_resolved": "57%"}, "mean bond length": {"bar": "missed, with an error in a change of 2.7% among films, against a bar of 2% and 22% for predicting no change", "least_change_taken_as_resolved": "4%"}, "mean coordination number": {"bar": "missed, with an error in a change of 13% (15% among films), against a bar of 10% and 69% for predicting no change", "least_change_taken_as_resolved": "17%"}}}, "atoms_in_the_cell": {"O": 62, "Sn": 24, "Zn": 14}, "density_g_per_cm3": 6.289, "youngs_modulus_gpa": 122.196, "mean_coordination": 5.395, "mean_bond_length_angstrom": 2.049, "formation_energy_ev_per_atom": -1.708, "static_dielectric_constant": 16.322, "refractive_index": 2.12, "bulk_modulus_gpa": 97.545, "shear_modulus_gpa": 47.318, "electronic_dielectric_constant": 4.259, "hse06_gap_between_levels_at_gamma_ev": 2.361, "failures": [], "structure_from_the_learned_potential": {"cubic_cell_side_angstrom": 10.836, "positions_angstrom": {"O": [[6.645, 6.56, 10.041], [2.138, 5.875, 5.928], [7.82, 5.005, 1.088], [2.389, 7.76, 8.875], [2.585, 4.758, 8.376], [4.187, 1.582, 4.114], [6.84, 9.198, 5.89], [9.376, 7.756, 4.575], [10.647, 9.57, 2.496], [7.555, 9.483, 9.932], [6.678, 7.445, 3.115], [5.344, 10.125, 3.435], [8.028, 4.15, 8.0], [6.091, 0.731, 9.123], [9.253, 2.553, 2.733], [6.748, 6.311, 5.598], [3.295, 0.668, 1.466], [1.695, 9.618, 0.537], [3.016, 2.148, 9.265], [4.657, 6.155, 7.368], [0.676, 1.134, 2.938], [0.393, 2.835, 8.188], [0.505, 7.291, 1.069], [9.912, 4.537, 5.56], [6.726, 1.741, 3.28], [10.183, 8.783, 9.457], [8.91, 1.018, 8.641], [3.701, 10.166, 9.532], [2.402, 3.743, 0.766], [5.34, 8.388, 0.835], [4.565, 4.25, 4.738], [5.251, 8.408, 8.611], [5.391, 5.568, 1.967], [4.116, 7.065, 3.897], [3.128, 0.271, 6.668], [7.113, 4.156, 3.927], [8.771, 7.539, 1.105], [1.13, 7.104, 3.871], [7.867, 7.318, 7.64], [5.206, 3.148, 7.011], [9.247, 0.205, 0.775], [0.799, 5.563, 9.853], [5.934, 0.734, 5.921], [5.247, 2.964, 1.593], [7.73, 2.732, 0.025], [1.445, 8.561, 6.478], [9.081, 5.861, 9.755], [5.376, 4.087, 9.829], [10.424, 6.659, 7.13], [10.531, 3.8, 0.496], [2.367, 3.102, 6.135], [8.401, 10.501, 4.077], [3.572, 6.26, 0.016], [2.782, 9.578, 3.991], [8.08, 2.166, 5.856], [1.347, 10.8, 8.616], [6.251, 0.216, 0.803], [4.146, 8.7, 6.209], [10.135, 5.583, 2.765], [0.892, 1.717, 0.088], [9.588, 10.138, 6.641], [1.463, 3.839, 3.435]], "Sn": [[7.888, 0.12, 6.018], [0.552, 5.282, 4.51], [2.63, 7.804, 5.02], [3.713, 4.494, 6.7], [8.47, 7.777, 9.443], [2.738, 9.475, 7.812], [5.724, 5.776, 3.999], [4.309, 10.56, 5.133], [7.383, 4.578, 9.829], [4.256, 4.492, 0.664], [10.168, 5.727, 0.589], [5.106, 0.977, 2.269], [5.558, 9.747, 10.114], [6.008, 2.628, 5.164], [7.318, 3.256, 2.011], [0.768, 2.803, 1.824], [7.802, 0.781, 10.279], [2.375, 0.498, 10.442], [9.561, 0.473, 2.727], [6.791, 6.923, 1.191], [5.994, 7.664, 6.89], [10.257, 7.647, 2.815], [1.397, 3.565, 9.746], [1.281, 6.31, 8.018]], "Zn": [[4.488, 6.667, 9.251], [7.673, 8.586, 4.268], [1.948, 1.73, 7.453], [10.558, 9.461, 0.392], [4.755, 8.476, 2.691], [2.811, 2.826, 4.335], [2.149, 7.627, 0.069], [8.675, 5.672, 6.826], [10.264, 8.387, 6.2], [9.341, 2.764, 7.903], [1.851, 10.334, 2.46], [5.0, 2.277, 8.777], [10.281, 10.497, 8.423], [8.936, 3.318, 4.524]]}}, "structure_relaxed_by_dft": {"cubic_cell_side_angstrom": 10.789, "positions_angstrom": {"O": [[6.597, 6.535, 9.987], [2.15, 5.845, 5.893], [7.805, 4.996, 1.073], [2.39, 7.717, 8.843], [2.56, 4.712, 8.345], [4.208, 1.559, 4.108], [6.811, 9.201, 5.928], [9.267, 7.72, 4.559], [10.559, 9.52, 2.508], [7.523, 9.454, 9.853], [6.665, 7.416, 3.115], [5.4, 10.062, 3.438], [7.944, 4.157, 7.907], [6.036, 0.718, 9.054], [9.251, 2.562, 2.677], [6.733, 6.247, 5.606], [3.288, 0.674, 1.482], [1.689, 9.564, 0.566], [2.986, 2.141, 9.252], [4.64, 6.126, 7.35], [0.66, 1.117, 2.954], [0.336, 2.781, 8.16], [0.468, 7.256, 1.079], [9.888, 4.497, 5.559], [6.75, 1.729, 3.245], [10.163, 8.753, 9.417], [8.756, 0.961, 8.426], [3.674, 10.119, 9.515], [2.364, 3.705, 0.784], [5.297, 8.36, 0.836], [4.554, 4.226, 4.709], [5.202, 8.386, 8.573], [5.382, 5.518, 1.955], [4.09, 7.002, 3.862], [3.161, 0.268, 6.646], [7.106, 4.146, 3.904], [8.7, 7.533, 1.07], [1.1, 7.089, 3.871], [7.852, 7.318, 7.617], [5.201, 3.14, 6.99], [9.181, 0.217, 0.766], [0.789, 5.536, 9.829], [5.962, 0.768, 5.93], [5.23, 2.943, 1.588], [7.695, 2.721, 10.768], [1.46, 8.539, 6.445], [9.047, 5.819, 9.691], [5.334, 4.065, 9.791], [10.389, 6.613, 7.077], [10.458, 3.766, 0.468], [2.353, 3.077, 6.093], [8.375, 10.523, 4.155], [3.544, 6.234, 0.053], [2.842, 9.514, 3.937], [8.122, 2.197, 5.859], [1.355, 10.757, 8.581], [6.23, 0.214, 0.788], [4.156, 8.644, 6.167], [10.076, 5.525, 2.768], [0.849, 1.677, 0.11], [9.647, 10.093, 6.584], [1.456, 3.817, 3.424]], "Sn": [[7.907, 0.15, 6.162], [0.573, 5.255, 4.518], [2.631, 7.766, 4.993], [3.701, 4.468, 6.674], [8.456, 7.743, 9.424], [2.754, 9.432, 7.788], [5.718, 5.757, 3.982], [4.376, 10.505, 5.142], [7.337, 4.563, 9.744], [4.21, 4.454, 0.67], [10.093, 5.686, 0.595], [5.106, 0.964, 2.268], [5.529, 9.704, 10.072], [6.026, 2.638, 5.15], [7.297, 3.249, 1.975], [0.705, 2.783, 1.834], [7.761, 0.778, 10.184], [2.358, 0.495, 10.427], [9.491, 0.465, 2.735], [6.733, 6.902, 1.186], [5.985, 7.629, 6.879], [10.174, 7.594, 2.819], [1.352, 3.526, 9.711], [1.272, 6.273, 8.003]], "Zn": [[4.444, 6.639, 9.226], [7.589, 8.673, 4.228], [1.928, 1.708, 7.407], [10.502, 9.426, 0.411], [4.666, 8.464, 2.676], [2.828, 2.809, 4.29], [2.125, 7.593, 0.097], [8.596, 5.677, 6.724], [10.235, 8.336, 6.144], [9.26, 2.765, 7.683], [1.831, 10.295, 2.481], [4.953, 2.266, 8.743], [10.26, 10.464, 8.375], [8.932, 3.321, 4.464]]}}, "run_times": ["melt and quench on the learned potential PET-MAD-S 1.6 (100 atoms): 3,950 s on 16 vCPUs (AMD EPYC).", "r²SCAN response to a field in our DFT code, 4 runs (100 atoms): 28 to 31 s each on one H100."]}